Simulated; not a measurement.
{"fragment": "AlHCp", "formula": "AlC5H6", "abbreviations": {"Cp": "cyclopentadienyl, C5H5"}, "face": "CoAl(110)", "about": "Part of a network of reactions for the thermal atomic layer deposition of CoAl on itself. The slab was cut from the crystal at rev-vdW-DF2's lattice (a = 2.839 Å), and is 6.2 Å thick, with its lowest 50% of atoms held and Al and Co outermost. It's the face that NiAl and RhAl have lowest in rev-vdW-DF2, and its surface energy is 5% above that of CoAl's own lowest, (210), at the middle of the film's range of chemical potentials. In rev-vdW-DF2's tests of this slab with Cl, CO and an adatom, a finer k-mesh than the energies' moved an energy of adsorption by up to 0.02 eV (0.8%), a wider cell (where the site was the same) by 0.006 eV (0.3%), and more held layers by 0.04 eV (1.9%), where the percentages are of those energies' mean size. The clean slab has no moment in rev-vdW-DF2, but r²SCAN+rVV10 has a magnetic state that is 41 meV an atom lower, which isn't used.", "method": "Plane-wave PAW DFT. rev-vdW-DF2 made the structures and vibrations, from starts that learned potentials proposed, and r²SCAN+rVV10, optB88-vdW and RPBE are single points on those structures. optB88-vdW is close kin to rev-vdW-DF2, so their agreement shows little, and RPBE has no dispersion, so it binds large fragments too weakly. A star marks what is adsorbed. Each fragment is alone in its cell on a clean face, where a film that grows is crowded and rough. Energies are electronic, with no zero-point energy unless they say so. The slab is Al32Co32, with its lowest 32 atoms held, in a cell of 0.91 nm² by 22.5 Å, with a dipole correction. Its k-mesh is 2×2 shifted for structures and 3×3 shifted for energies, which are extrapolated from a Gaussian smearing of 0.2 eV. Each energy had a search for lower electronic states. rev-vdW-DF2's also tested for a magnet, and the other methods have spin only where it found one. Free molecules and solids were relaxed in rev-vdW-DF2 too, in cells and meshes of their own, and each method has one cutoff for them and the slab. Atoms count as bonded within 1.22 times the sum of their covalent radii plus 0.1 Å, and hollows of different stacking aren't told apart. Wavenumbers are with the slab held still, so by the reduced mass the stretch of a bond to one of its atoms is too low, by up to about half where that atom is much the lighter.", "search": "The learned potential PET-MAD relaxed 112 starts, which were made by docking it at random sites. It then tried 96 changes to the lowest. Another learned potential relaxed 144 more starts. DFT relaxed 2 of the proposed structures.", "known_errors": ["Against 9 binding energies of H, O and small molecules on Ru, Rh and Ir, derived from measurements, the mean absolute error was 0.33 eV (29% of the mean size) in rev-vdW-DF2, 0.49 (43%) in r²SCAN+rVV10, 0.33 (29%) in optB88-vdW and 0.29 (25%) in RPBE. In rev-vdW-DF2, all of them were too strong. RPBE's error is mostly that of NH₃ and two alkanes, which it binds too weakly or not at all. In rev-vdW-DF2, 7 differences between them of over 0.2 eV (0.61 on average) were 25% off, and 100% had the right sign. So rev-vdW-DF2 missed our pass mark (0.2 eV and 25%, with differences under 50% off and 85% right in sign). Trends between faces are barely tested. No measured case had a halogen, a precursor or a large ligand, or was on Mo or a compound.", "In all 26 whole reactions that were checked against tabulated enthalpies (of metal halides, carbonyls and RuO₄), all four methods put the way from the gaseous precursor to the film too far uphill, by a mean 1.6 to 1.9 eV a molecule (47% to 57% of the mean size). Their spread doesn't show this error, and how it's shared among the steps is unknown.", "A random 75 early fragments were searched again, about three times as hard and from another seed. In rev-vdW-DF2 that found a state over 0.1 eV lower (3% of a mean formation energy) in 6 of them, by at most 0.8 eV. The larger ones among them had had about 50 to 65 starts on PET-MAD, where later ones have 112."], "first_starts_that_became_something_else_on_PET-MAD": {"Al(Cp)* + H*": 70, "AlH([CH]1[CH][CH]2[CH][CH]12)*": 1, "AlH* + (Cp)*": 1}, "formation_energy_eV": {"reaction": "Al(solid) + 5 CH4(g) → AlH(Cp)* + 7 H2(g)", "rev-vdW-DF2": 3.36, "r²SCAN+rVV10": 3.64, "optB88-vdW": 3.52, "RPBE": 5.48, "range": "2.12 eV, 53% of their mean size (0.28 eV without RPBE)", "signs": "agree"}, "in_rev-vdW-DF2": {"bonded": "Al to 2 Al and 2 Co; C to 1 Co (×2); C to 1 Al and 1 Co (×2); H to 1 Co", "bonds_to_the_slab_Å": {"Al1–Co(s)": [2.3, 2.38], "Al1–Al(s)": [2.53, 2.96], "C4–Co(s)": [2.1], "C6–Co(s)": [2.07], "C6–Al(s)": [2.52], "C8–Co(s)": [2.08], "C8–Al(s)": [2.51], "C10–Co(s)": [2.1], "H12–Co(s)": [1.54]}, "own_bonds_Å": {"Al1–C2": 2.08, "C2–C4": 1.53, "C4–C6": 1.45, "C6–C8": 1.5, "C2–C10": 1.53, "C8–C10": 1.45, "Al1–H12": 2.03}, "bader_charge_e": -0.28, "bader_charges_e": {"Al1": 1.5, "C2": -0.63, "C4": -0.19, "C6": -0.24, "C8": -0.24, "C10": -0.19}, "work_function_eV": {"clean": 5.0, "with_it": 3.89}, "d_band_centre_of_the_bonded_atoms_when_clean_eV": -0.72, "largest_move_of_a_slab_atom_Å": 0.27, "wavenumbers_cm-1": "141 153 171 245 253 269 317 335 339 401 546 563 595 715 724 830 833 846 904 906 951 957 986 1021 1032 1124 1201 1240 1277 1310 1707 2831 3018 3026 3035 3040", "poses_and_their_eV_above_it_on_the_structures_mesh": [["Al to 2 Al and 2 Co; C to 1 Co (×2); C to 1 Al and 1 Co (×2); H to 1 Co", 0.0], ["Al to 2 Al and 2 Co; C to 1 Co (×2); H to 1 Co (×3)", 0.51]], "structure_Å": "Al1 0.00 0.00 1.65; C2 1.66 -1.06 2.31; H3 1.61 -1.01 3.42; C4 3.07 -0.58 1.91; H5 3.43 0.34 2.39; C6 3.95 -1.72 1.84; H7 4.92 -1.73 2.33; C8 3.10 -2.96 1.84; H9 3.46 -3.86 2.33; C10 1.71 -2.54 1.93; H11 0.99 -3.21 2.42; H12 1.21 1.58 1.29; Al(s) 1.39 -0.87 -0.27; Al(s) -1.94 1.49 -0.01; Co(s) -1.10 -0.84 -0.18; Co(s) 0.56 1.51 -0.10; Co(s) 3.79 -0.85 -0.03; Al(s) 4.69 -3.18 -0.08; Co(s) 2.20 -3.13 -0.02"}, "notes_on_the_results": {"doubts": ["It has a ring that lies on the slab, and holds its Al by only one carbon, so it's well on the way to splitting."]}, "run_times": ["a search for a fragment's poses with the learned potential PET-MAD (76 atoms): 633 s on 16 vCPUs (AMD EPYC).", "relaxations with a learned potential, and not DFT (76 atoms): 25 s on one shared H100.", "rev-vdW-DF2 relaxation of a slab, 3 runs (64 to 76 atoms): 17 to 92 s each on 16 vCPUs (AMD EPYC).", "rev-vdW-DF2 single point on a slab, with a search for lower electronic states, 3 runs (64 to 76 atoms): 11 to 538 s each on 16 vCPUs (AMD EPYC).", "r²SCAN+rVV10 single point on a slab, with a search for lower electronic states, 2 runs (64 to 76 atoms): 62 to 148 s each on 16 vCPUs (AMD EPYC).", "optB88-vdW single point on a slab, with a search for lower electronic states, 2 runs (64 to 76 atoms): 23 to 33 s each on 16 vCPUs (AMD EPYC).", "RPBE single point on a slab, with a search for lower electronic states, 2 runs (64 to 76 atoms): 15 to 29 s each on 16 vCPUs (AMD EPYC).", "rev-vdW-DF2 force constants of an adsorbate by finite differences in the DFT code, 2 runs (76 atoms): 428 to 433 s each on 16 vCPUs (AMD EPYC)."]}